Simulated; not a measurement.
{"formula": "Cr2GaC", "space_group": "P6_3/mmc", "property": "relaxed structure and ground state", "method": {"name": "rVV10", "program": "VASP 6.6.1", "in_general": "The crystal is relaxed with density functional theory in VASP, a plane-wave PAW code, using rVV10, a nonlocal van der Waals functional, with spin. DFT starts from a learned potential's guess (PET-MAD or PET-OMat) where that lies near the starting structure, and from the starting structure too where the guess goes far. A few collinear magnetic orders are tried wherever a moment survives, and the relaxation keeps the starting symmetry unless such an order lowers it. All this is at 0 K, for perfectly ordered crystals, without zero-point energy, spin–orbit coupling or a Hubbard U. VASP gives the energies, forces and stresses, and our own optimiser moves the atoms and the cell, with the stress corrected for the finite cutoff.", "caveats": ["This functional's exchange is a GGA's, which makes a magnetic insulator's gap far too narrow, or closes it. In our test rev-vdW-DF2 gave NiCl₂ 1.0 eV, where HSE06 gave 4.2."]}, "notes": ["This functional's exchange is a GGA's, which makes a magnetic insulator's gap far too narrow, or closes it. In our test rev-vdW-DF2 gave NiCl₂ 1.0 eV, where HSE06 gave 4.2."], "values": {"volume_Å3_per_atom": 11.4, "density_g_per_cm3": 6.76, "formation_energy_eV_per_atom": -0.052, "band_gap_eV": 0.0, "magnetic_order": "antiferromagnetic", "net_spin_moment_μB_per_formula_unit": 0.0, "largest_atomic_spin_moment_μB": 0.6}, "structure": {"cell": {"a": 2.896, "c": 12.56}, "sites": [["Cr", "4f", "1/3", "2/3", 0.5849], ["Ga", "2c", "1/3", "2/3", 0.25], ["C", "2a", 0, 0, 0]], "relaxed_in": "rVV10", "starting_structure": "a calculated one from the Materials Project", "before_relaxation": {"space_group": "P6_3/mmc", "cell": {"a": 2.843, "c": 12.421}, "sites": [["Cr", "4f", "1/3", "2/3", 0.5855], ["Ga", "2c", "1/3", "2/3", 0.25], ["C", "2a", 0, 0, 0]]}}, "notes_on_the_results": {"notes": ["Relaxed Cr₂GaC: space group P6_3/mmc, 8 atoms in the primitive cell, 11.40 Å³ per atom, 6.76 g/cm³", "Neighbours: Cr has 3 C at 1.98 Å, 3 Ga at 2.66 Å and 9 Cr (3 at 2.71 and 6 at 2.90 Å). Ga has 6 Cr at 2.66 Å and 6 Ga at 2.90 Å [anticuboctahedron]. C has 6 Cr at 1.98 Å [CCr₆ octahedron, angles 86 to 94°].", "Formation energy: −0.052 eV per atom, from antiferromagnetic bcc Cr (space group Im-3m), α-Ga (space group Cmce) and graphite (space group P6_3/mmc).", "Magnetism: antiferromagnetic, with no net moment. Spins are opposed in 2/3 of the Cr–Cr pairs at 2.71 Å and in 2/3 at 2.90 Å. The spins form alternating (110) layers, 1.4 Å apart. The moments within atomic spheres, whose radii are about 0.4 of each atom's shortest bond and so grow with it, are Cr ±0.60 μB. DFT often gives a metal weak moments that the real one lacks, so these may not be real.", "This is the lowest state found from 16 collinear starts. On the structure relaxed from parallel spins, rougher runs with fewer k-points give the states these energies in meV per Cr, by the share of Cr–Cr pairs that are opposed: this order (2/3 at 2.71 Å), −7.3; 1/3 at 2.71 Å (0.3 μB on Cr), −2.0; no moments, 0. With each relaxed and with the full k-points, this state lies 8.5 meV per Cr below the state without moments.", "Band gap (rVV10): none, so it is a metal. The density of states at the Fermi level, averaged over about 0.1 eV, is 0.77 per eV per atom."]}, "run_times": {"this_calculation": ["VASP, rVV10 single point, 15 runs (8 atoms): from 31 s (432 k-points, light settings) to 5.4 min (363 k-points, spin-polarised, light settings) on 16 vCPUs, summing to 22 min.", "VASP, rVV10 single point, 7 runs (16 atoms, spin-polarised): from 2.9 min (162 k-points, light settings) to 9.3 min (392 k-points) on 32 vCPUs, summing to 39 min.", "The learned potential PET-OMat, finite-difference Hessian to precondition DFT's relaxation, 9 runs: from 12 s (8 atoms) to 17 s (16 atoms) on 4 vCPUs (AMD EPYC), summing to 2.2 min.", "VASP, rVV10 relaxation, 5 runs (8 atoms): from 2.5 min (300 k-points, 4 steps) to 7.8 min (300 k-points, spin-polarised, 6 steps) on 16 vCPUs, summing to 24 min.", "VASP, rVV10 relaxation, 4 runs (16 atoms, spin-polarised): from 7.7 min (100 k-points, 3 steps) to 25 min (100 k-points, 7 steps) on 32 vCPUs, summing to 65 min.", "VASP, rVV10 single point with band energies (16 atoms, 294 k-points, bands at 142 k-points, spin-polarised): 20 min on 32 vCPUs (Intel Xeon).", "Together these used 79 vCPU-hours."]}}